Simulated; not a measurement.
{"formula": "AgGaS2", "space_group": "I-42d", "property": "self-trapping of a carrier as a small polaron", "of": {"carrier": "hole"}, "method": {"name": "r²SCAN supercell at one k-point, searched from several distortions in PBEsol, with the carrier's self-interaction avoided by taking its energy from an orbital of the distorted, neutral cell and its forces from a run with a twentieth of it", "program": "VASP 6.6.1, with our DFT code for the permittivities", "known_error": "In 34 cases in oxides and halides, of which only three were free holes, it agreed with measurement on whether a carrier traps itself."}, "notes": ["A starting distortion around a single atom was calculated for S and Ag, and for no other element.", "The remaining notes are on the crystal's structure and ground state.", "r²SCAN puts Cu's and Ag's filled d levels too high, so such a compound's gap is typically 0.6 to 1.1 eV too narrow, and can close."], "values": {"trapping_energy_eV": 0.0}, "structure": {"cell": {"a": 5.756, "c": 10.392}, "sites": [["Ag", "4a", 0, 0, 0], ["Ga", "4b", 0, 0, 0.5], ["S", "8d", 0.2893, 0.25, 0.125]], "relaxed_in": "r²SCAN", "starting_structure": "a calculated one from the Materials Project"}, "ground_state": {"method": "r²SCAN", "program": "our DFT code", "energy_above_hull_meV_per_atom": 0, "magnetic_order": "none"}, "notes_on_the_results": {"notes": ["The supercell has 48 atoms, and its images lie 10.5 Å apart. In that cell, at one mean-value k-point, away from Γ, VASP relaxed five starting distortions with PBEsol, in which none bound the hole, and then the likeliest of them with r²SCAN. In r²SCAN, at that k-point, the undistorted cell's highest filled orbital is 48% on S and 47% on Ag, counting only what lies within spheres about the atoms.", "No self-trapped hole was found. From the likeliest starting structure it spread too far to count as localised in both functionals, even when the forces that it exerts on the atoms were artificially increased. So the trapping energy is given as 0. A large polaron, wider than the cell, isn't ruled out.", "The remaining notes are on the crystal's structure and ground state.", "The crystal's relaxation began in space group Cc with 8 atoms in the primitive cell, and ended within 0.03 Å of the higher symmetry of space group I-42d."]}, "run_times": {"this_property": ["Our DFT code, r²SCAN single point, 2 runs (8 atoms): 5 s (60 k-points) and 11 s (245 k-points) on 4 vCPUs (AMD EPYC).", "Our DFT code, r²SCAN DFPT Γ-point phonons, permittivity and Born charges with their ground state (8 atoms, 100 k-points, further k-points of its own for the field's response): 51 s on 16 vCPUs (AMD EPYC).", "pydefect, finite-size charge corrections, 2 runs: 2 to 4 s each on 4 vCPUs (AMD EPYC)."]}}